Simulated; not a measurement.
{"formula": "ClO2", "space_group": "Pbca", "property": "spin–orbit splittings at the band edges", "method": {"name": "r²SCAN with spin–orbit coupling", "program": "dft", "known_error": "In our tests on 11 semiconductors with no atom heavier than tellurium, r²SCAN's split-off energies were typically 5% under the measured ones (in Carrier and Wei, arXiv:cond-mat/0403409), while its gaps are usually too narrow, and its spin splittings have had only one test against measurement (Sakano et al., arXiv:1205.3005)."}, "notes": ["The bands, and so the gap, were made self-consistent with spin–orbit coupling, with no atom moved.", "The crystal has an inversion, which with time reversal keeps every level twofold, so no band's spins are split."], "caution": "The crystal's structure or ground state is in some doubt; see the notes after the results.", "values": {"r²SCAN_gap_without_the_coupling_eV": 0.97, "r²SCAN_gap_with_the_coupling_eV": 0.97, "valence_top_at": "Γ", "conduction_bottom_at": "Γ", "valence_spin_splitting_meV": 0, "valence_spin_splitting_coefficient_α_eV_Å": 0, "conduction_spin_splitting_meV": 0, "conduction_spin_splitting_coefficient_α_eV_Å": 0}, "structure": {"cell": {"a": 5.305, "b": 10.572, "c": 6.469}, "sites": [["Cl", "8c", 0.1728, 0.114, 0.008], ["O", "8c", 0.0774, 0.2103, 0.153], ["O", "8c", 0.2201, 0.5125, 0.601]], "relaxed_in": "r²SCAN+rVV10", "starting_structure": "a calculated one from the Materials Project"}, "ground_state": {"method": "r²SCAN+rVV10", "program": "dft", "energy_above_hull_meV_per_atom": 196, "magnetic_order": "none"}, "notes_on_the_results": {"notes": ["Without the coupling, neither edge is a threefold level that lies clear of the other bands, so no split-off energy is given.", "The remaining notes are on the crystal's structure and ground state.", "Learned potentials relaxed some other structures of this formula and put them higher, and DFT didn't calculate them, so one may still be lower.", "In our tests on crystals of molecules, so narrow a gap in r²SCAN+rVV10 was typically 25 to 40% narrower than HSE06's, which may itself be too narrow."]}, "run_times": {"this_property": ["r²SCAN single point (24 atoms, 36 k-points): 12 s on 4 vCPUs (Intel Xeon).", "r²SCAN single point (24 atoms, 108 k-points): 7 s on 16 vCPUs (AMD EPYC).", "r²SCAN single point with band energies, 2 runs (24 atoms, 72 k-points): 5 s (bands at 11 k-points) and 10 s (bands at 88 k-points) on 16 vCPUs (AMD EPYC).", "r²SCAN+SOC single point with band energies (24 atoms, 48 k-points, with a search for the band edges over many further k-points): 17 s on 16 vCPUs (AMD EPYC).", "Together these used 11 vCPU-minutes."]}}